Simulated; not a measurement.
{"formula": "Ag10Si3S11", "space_group": "P-1", "property": "spin–orbit splittings at the band edges", "method": {"name": "r²SCAN with spin–orbit coupling", "program": "dft", "known_error": "In our tests on 11 semiconductors with no atom heavier than tellurium, r²SCAN's split-off energies were typically 5% under the measured ones (in Carrier and Wei, arXiv:cond-mat/0403409), while its gaps are usually too narrow, and its spin splittings have had only one test against measurement (Sakano et al., arXiv:1205.3005)."}, "notes": ["The bands, and so the gap, were made self-consistent with spin–orbit coupling, with no atom moved.", "The crystal has an inversion, which with time reversal keeps every level twofold, so no band's spins are split.", "Coordinates of k are in the reciprocal axes of the conventional cell.", "The remaining notes are on the crystal's structure and ground state.", "r²SCAN puts Cu's and Ag's filled d levels too high, so such a compound's gap is typically 0.6 to 1.1 eV too narrow, and can close."], "caution": "The crystal's structure or ground state is in some doubt; see the notes after the results.", "values": {"r²SCAN_gap_without_the_coupling_eV": 1.39, "r²SCAN_gap_with_the_coupling_eV": 1.38, "valence_top_at": "near k = (0.52, 0.33, 0.46)", "conduction_bottom_at": "Γ", "valence_spin_splitting_meV": 0, "valence_spin_splitting_coefficient_α_eV_Å": 0, "conduction_spin_splitting_meV": 0, "conduction_spin_splitting_coefficient_α_eV_Å": 0}, "structure": {"cell": {"a": 6.433, "b": 12.389, "c": 13.569, "alpha": 68.7, "beta": 80.06, "gamma": 79.15}, "sites": [["Ag", "2i", 0.0087, 0.2668, 0.3129], ["Ag", "2i", 0.0588, 0.687, 0.4706], ["Ag", "2i", 0.1143, 0.9625, 0.6534], ["Ag", "2i", 0.2051, 0.5852, 0.0357], ["Ag", "2i", 0.2349, 0.4007, 0.8316], ["Ag", "2i", 0.2864, 0.8375, 0.1225], ["Ag", "2i", 0.2851, 0.3615, 0.6297], ["Ag", "2i", 0.3278, 0.0234, 0.9009], ["Ag", "2i", 0.3916, 0.9674, 0.2989], ["Ag", "2i", 0.3367, 0.7308, 0.8108], ["Si", "2i", 0.1938, 0.1793, 0.0639], ["Si", "2i", 0.3024, 0.5137, 0.3021], ["Si", "2i", 0.4845, 0.2094, 0.4604], ["S", "2i", 0.0168, 0.5258, 0.6647], ["S", "2i", 0.0312, 0.3285, 0.1049], ["S", "2i", 0.1053, 0.0175, 0.1782], ["S", "2i", 0.1111, 0.2021, 0.911], ["S", "2i", 0.1945, 0.8639, 0.5141], ["S", "2i", 0.285, 0.1564, 0.609], ["S", "2i", 0.3232, 0.6796, 0.3084], ["S", "2i", 0.3954, 0.1718, 0.3365], ["S", "2i", 0.4704, 0.4962, 0.1577], ["S", "2i", 0.4705, 0.8186, 0.9456], ["S", "2i", 0.4819, 0.3963, 0.4295]], "relaxed_in": "r²SCAN", "starting_structure": "a calculated one from the Materials Project"}, "ground_state": {"method": "r²SCAN", "program": "dft", "energy_above_hull_meV_per_atom": 0, "magnetic_order": "none"}, "notes_on_the_results": {"notes": ["Without the coupling, neither edge is a threefold level that lies clear of the other bands, so no split-off energy is given.", "The remaining notes are on the crystal's structure and ground state.", "The crystal's relaxation moved far from the starting structure."]}, "run_times": {"this_property": ["r²SCAN+SOC single point with band energies (48 atoms, 12 k-points, with a search for the band edges over many further k-points): 2.3 min on 16 vCPUs (Intel Xeon)."]}}